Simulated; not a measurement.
{"formula": "Mg5NbIr6", "space_group": "Immm", "property": "Mössbauer parameters", "of": {"nucleus": "193Ir"}, "method": {"name": "r²SCAN", "program": "dft", "known_error": "These runs use's own PAW data, which differ from the ground state's."}, "notes": ["Spin–orbit coupling is left out, which can move the gradients at and beside Ir. In our tests it moved some heavy elements' by next to nothing, and Bi's in Bi₂Se₃ by over half.", "Where the asymmetry is near 1, the signs and Vzz's axis say little.", "The line was fitted to shifts from −2.26 to +0.26 mm/s, so one outside that range may be further off."], "structure": {"cell": {"a": 4.385, "b": 6.235, "c": 13.116}, "sites": [["Mg", "2a", 0, 0, 0], ["Mg", "4i", 0, 0, 0.3305], ["Mg", "4j", 0.5, 0, 0.1672], ["Nb", "2d", 0.5, 0, 0.5], ["Ir", "4h", 0, 0.2472, 0.5], ["Ir", "8l", 0, 0.2521, 0.1644]], "relaxed_in": "r²SCAN", "starting_structure": "a calculated one from the Alexandria database"}, "values": {"sites": {"Ir1": {"isomer_shift_mm_per_s": 0.28, "quadrupole_splitting_mm_per_s": -0.89, "Vzz_1e21_V_per_m2": -5.11, "asymmetry": 0.91, "Vzz_axis": "along c"}, "Ir2": {"isomer_shift_mm_per_s": 0.01, "quadrupole_splitting_mm_per_s": 1.07, "Vzz_1e21_V_per_m2": 6.65, "asymmetry": 0.53, "Vzz_axis": "at 16° to its shortest bond (to Nb)"}}, "mean_isomer_shift_mm_per_s": 0.1}, "ground_state": {"method": "r²SCAN", "program": "dft", "energy_above_hull_meV_per_atom": 20, "magnetic_order": "none"}, "notes_on_the_results": {"notes": ["The parameters are for atoms at rest. Velocities are for the γ ray of 73 keV. The splitting has the sign of eQVzz, for the ground level's tabulated quadrupole moment Q of +751 mb (Stone, IAEA, INDC(NDS)-0833, 2021). A site's number counts its element's sites in the structure's order.", "By Löwdin's projections in the DFT code, Ir1's d orbitals hold 8.35 electrons, and dxy + dx²−y² − (dxz + dyz)/2 − dz² is −0.15, with z along the axis of Vzz; Ir2's d orbitals hold 8.45 electrons, and dxy + dx²−y² − (dxz + dyz)/2 − dz² is +0.15, with z along the axis of Vzz. These counts move charge from anions to cations, so they compare only between sites with like neighbours, and to about 0.03 electron. A positive imbalance makes Vzz more positive, but uneven p orbitals, which aren't counted, often outweigh it.", "The isomer shift is against Ir metal, from the density at the nucleus by a straight line that is fitted to the measured shifts of 7 sites. So few sites make the known error itself unsure, and five of them are complex ions, which we calculated in salts of our own choice."]}, "run_times": {"this_property": ["r²SCAN single point with electric field gradients (12 atoms, 1,080 k-points): 2.0 min on 4 vCPUs (Intel Xeon).", "r²SCAN single point with electric field gradients on a coarser k-mesh as a check (12 atoms, 480 k-points): 35 s on 4 vCPUs (Intel Xeon).", "r²SCAN single point (12 atoms, 480 k-points): 94 s on 4 vCPUs (Intel Xeon).", "Together these used 17 vCPU-minutes."]}}